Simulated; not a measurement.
{"formula": "CsGeBr2F", "space_group": "Cm", "property": "refractive index and optical absorption", "method": {"name": "r²SCAN+rVV10 by independent particles, moved to HSE06's gap, without excitons, local fields, phonons or spin–orbit coupling", "program": "dft", "known_error": "In our tests on 54 crystals with direct gaps over 1.2 eV, it missed the refractive index measured below the gap by 3% on average, while Abbe numbers were about a quarter too high, and absorption near the edge was often only half the measured."}, "notes": ["The onsets share the error of HSE06's gap. In our tests on 31 oxides and halides of Zn, Cd, Ga, In, Ge, Sn or Sb, HSE06's gap was nearly always narrower than the measured one, by 0.55 eV on average.", "Coordinates of k are in the reciprocal axes of the conventional cell.", "The remaining notes are on the crystal's structure and ground state.", "The gap of a halide in r²SCAN+rVV10 is typically 25 to 35% too narrow, by our tests."], "caution": "Some of these results are doubtful; see the notes after them.", "values": {"refractive_index_at_long_wavelengths": 2.01, "electronic_permittivity": 4.05, "refractive_index_at_589_nm": 2.19, "refractive_index_at_589_nm_by_polarisation": {"perpendicular to the ab plane": 1.73, "along b": 2.38, "along a": 2.39}, "birefringence_at_long_wavelengths": 0.455, "birefringence_at_589_nm": 0.66, "abbe_number": null, "onset_of_direct_absorption_at_1_per_μm_eV": 2.62, "onset_above_band_gap_eV": 0.02, "onset_of_direct_absorption_at_10_per_μm_eV": 2.91, "direct_absorption_at_589_nm_per_μm": 0, "efficiency_of_an_ideal_solar_cell_0.5_μm_thick_by_direct_absorption_percent": 10.3}, "structure": {"cell": {"a": 8.199, "b": 8.002, "c": 4.772, "beta": 88.32}, "sites": [["Cs", "2a", 0, 0, 0], ["Ge", "2a", 0.4723, 0, 0.5136], ["Br", "4b", 0.2559, 0.2417, 0.4996], ["F", "2a", 0.4663, 0, 0.8924]], "relaxed_in": "r²SCAN+rVV10", "starting_structure": "a calculated one, made by putting other elements into a structure from the Materials Project or the Crystallography Open Database and relaxing it with the learned potential PET-OMat"}, "ground_state": {"method": "r²SCAN+rVV10", "program": "dft", "energy_above_hull_meV_per_atom": 63, "magnetic_order": "none"}, "notes_on_the_results": {"notes": ["Every transition is moved up by 0.45 eV, which makes the least direct gap 2.60 eV, as in HSE06. That is also its band gap.", "The transition across r²SCAN+rVV10's least direct gap, at the zone-boundary point k = (1, 0, 0.5), is allowed: its Kane energy 2|p|²/m is 3.63 eV, as a mean over polarisations. Another strong transition lies only 0.05 eV higher, and isn't counted.", "Some polarisation reaches 1 per μm at 2.60 eV, and at 4.05 eV all of them do, a spread of 1.45 eV. The first polarisation lies at 3° from a and the last perpendicular to the ab plane, 89° apart.", "Up to 10 eV, the mean ε₂, smoothed by 0.1 eV, has peaks of 4.8 at 4.1 eV, 2.1 at 5.6 eV and 4.2 at 9.1 eV.", "The mean index rises by 0.2553 from 656 to 486 nm, for an Abbe number of 4.7, which doesn't count, since the crystal absorbs at or near those wavelengths.", "Sunlight (AM1.5G) offers 5.0 mA/cm² above the band gap of 2.60 eV, of which a film 500 nm thick on a mirror, with no reflection at its front, absorbs 4.9. With only the radiative loss of a perfect absorber with that gap, a film's efficiency would be 10.3%.", "Spin–orbit coupling, which is left out, narrows the band gap by 0.05 eV, and may move the onsets by as much."]}, "run_times": {"this_property": ["HSE06 single point with band energies (5 atoms, 54 k-points, bands at 2 k-points): 11 s on 16 vCPUs (Intel Xeon).", "r²SCAN+rVV10 single point with independent-particle optics (5 atoms, 108 k-points, 50 bands, k·p interpolation between the k-points): 38 s on 4 vCPUs (Intel Xeon).", "r²SCAN+rVV10 single point with independent-particle optics (5 atoms, 108 k-points, 1 k-point for the optics, 11 empty bands): 25 s on 4 vCPUs (Intel Xeon).", "Together these used 7.1 vCPU-minutes."]}}